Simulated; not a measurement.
{"step": "cyclo[CH2CH2CH2CHCH]* → cyclo[CH2CH2CHCHCH]* + H*", "face": "Ti₅Si₃(0001)", "about": "Part of a network of reactions for the thermal atomic layer deposition of Ti5Si3 on itself. The slab was cut from the crystal at rev-vdW-DF2's lattice (a = 7.444, c = 5.105 Å), and is 7.7 Å thick, with its lowest 53% of atoms held and Si and Ti outermost. In rev-vdW-DF2 it had the lowest surface energy of 13 endings of 3 low-index faces that aren't polar, each in its smallest cell, at chemical potentials midway between those of the film's equilibria with its two neighbouring solids. It's a magnet in rev-vdW-DF2, with up to 0.3 μB on an atom, and the learned potentials that proposed its structures take no spin. In rev-vdW-DF2's tests of this slab with Cl, CO and an adatom, a finer k-mesh than the energies' moved an energy of adsorption by up to 0.005 eV (0.2%), and more held layers by 0.08 eV (3.8%), where the percentages are of those energies' mean size. The moments lie in the slab's held underside, and the calculated crystal has none. They vary by a few μB a cell with the method and the k-mesh, at little cost in energy. r²SCAN+rVV10 would make the clean slab a stronger magnet, and 10 meV an atom lower than without spin, but that state isn't used.", "method": "Plane-wave PAW DFT in our DFT code. rev-vdW-DF2 made the structures and vibrations, from starts that learned potentials proposed, and r²SCAN+rVV10, optB88-vdW and RPBE are single points on those structures. optB88-vdW is close kin to rev-vdW-DF2, so their agreement shows little, and RPBE has no dispersion, so it binds large fragments too weakly. A star marks what is adsorbed. Each fragment is alone in its cell on a clean face, where a film that grows is crowded and rough. Energies are electronic, with no zero-point energy unless they say so. The slab is Ti54Si36, with its lowest 48 atoms held, in a cell of 1.44 nm² by 25 Å, with a dipole correction. Its k-mesh is 2×2 shifted for structures and 3×3 shifted for energies, which are extrapolated from a Gaussian smearing of 0.2 eV. Each energy had a search for lower electronic states. rev-vdW-DF2's also tested for a magnet, and the other methods have spin only where it found one. Wavenumbers are with the slab held still, so by the reduced mass the stretch of a bond to one of its atoms is too low, by up to about half where that atom is much the lighter. Reactants and products are each at their lowest found, and apart, from runs that aren't among those timed here. Free molecules and solids were relaxed in rev-vdW-DF2 too, in cells and meshes of their own, and each method has one cutoff for them and the slab. Atoms count as bonded within 1.22 times the sum of their covalent radii plus 0.1 Å, and hollows of different stacking aren't told apart.", "search": "The learned potential PET-MAD began 18 scans and 40 guesses with the bonds half made, and refined the lowest, which it also tried at 24 other places. Another learned potential climbed from 32 copies of the lowest tops. DFT tried 3 of the lowest paths, and a lower one may exist. Moves between sites and conformers are taken to be faster than the step. One calculator jumped between all these structures, which is the likely cause of any warning on its trajectory's energy.", "known_errors": ["Against 15 barriers of small molecules on Ru, Rh, Ir and NiAl, derived from measurements (three are those of functionals that match molecular beams, one of them RPBE), the mean absolute error was 0.41 eV (46% of the mean size) in rev-vdW-DF2, 0.50 (55%) in r²SCAN+rVV10, 0.35 (39%) in optB88-vdW and 0.16 (18%) in RPBE. On average rev-vdW-DF2 put the 7 from the gas 0.56 eV (77%) too low, the 5 splittings on the surface 0.29 eV (31%) too low and the 3 recombinations 0.28 eV (22%) too high. In rev-vdW-DF2, 29 differences between them of over 0.2 eV (0.87 on average) were 58% off, and 86% had the right sign. So rev-vdW-DF2 missed our pass mark (0.2 eV and 25%, with differences under 50% off and 85% right in sign). RPBE met it. Trends between faces are barely tested. No measured case had a halogen, a precursor or a large ligand, or was on Mo or a silicide.", "A random 162 steps were searched again on PET-MAD alone, about three times as hard and from another seed. In rev-vdW-DF2 its top was over 0.1 eV lower (about 14% of a typical barrier) in 24, and that much higher in 11. Only 10 of the lower ones were converged saddles that lead to the products, and those were at most 0.5 eV lower.", "As a test of the program alone, VASP made r²SCAN+rVV10 single points on the same structures for 1099 steps of smaller fragments without spin. Its barriers differed from our DFT code's by a mean 0.004 eV (0.6% of their mean size), and by at most 0.03."], "outcome": "The top is a saddle that was converged on DFT's forces, with a negative curvature along its mode. DFT relaxations from its two sides gave the structures before and after it. Those could stop at 0.05 eV/Å, so either may be a shelf and no true minimum.", "top_above_the_reactants_eV": {"rev-vdW-DF2": 0.68, "r²SCAN+rVV10": 0.79, "optB88-vdW": 0.77, "RPBE": 0.91, "range": "0.23 eV, 29% of their mean size (0.11 eV without RPBE)"}, "top_above_the_free_molecule_eV": {"rev-vdW-DF2": -1.31, "r²SCAN+rVV10": -1.36, "optB88-vdW": -1.16, "RPBE": 0.22, "range": "1.58 eV, 156% of their mean size (0.20 eV without RPBE)", "signs": "differ, but only by RPBE's"}, "reaction_energy_eV": {"rev-vdW-DF2": -0.85, "r²SCAN+rVV10": -0.88, "optB88-vdW": -0.78, "RPBE": -0.54, "range": "0.34 eV, 45% of their mean size (0.10 eV without RPBE)", "signs": "agree"}, "rates": {"about": "By transition-state theory, at kT/h over the highest in free energy of the top and the two sides, with no tunnelling, diffusion or count of equivalent paths. Where two fragments meet, a constant is per site, and is to be multiplied by both coverages. The adsorbate's atoms vibrate harmonically on a rigid slab, with imaginary modes and those under 50 cm⁻¹ raised to that, which understates the entropy of what is loosely bound.", "°C": [200, 300, 400], "forward": {"rev-vdW-DF2_zero_point_change_to_the_top_eV": -0.15, "rev-vdW-DF2_prefactor_over_the_top_at_300_°C_per_s": "3.9e+12", "log10_rate_constant_per_s": {"rev-vdW-DF2": [6.9, 7.9, 8.7], "r²SCAN+rVV10": [5.7, 7.0, 7.8], "optB88-vdW": [5.9, 7.1, 8.0], "RPBE": [4.4, 5.9, 7.0], "range": [2.5, 2.0, 1.7], "range_without_RPBE": [1.2, 0.9, 0.9]}}, "backward": {"rev-vdW-DF2_zero_point_change_to_the_top_eV": -0.05, "rev-vdW-DF2_prefactor_over_the_top_at_300_°C_per_s": "2.3e+13", "log10_rate_constant_per_s": {"rev-vdW-DF2": [-2.6, 0.2, 2.3], "r²SCAN+rVV10": [-4.0, -0.9, 1.3], "optB88-vdW": [-2.7, 0.1, 2.2], "RPBE": [-1.7, 1.0, 2.9], "range": [2.3, 1.9, 1.6], "range_without_RPBE": [1.4, 1.1, 1.0]}}, "from_the_gas": {"about": "Of an ideal gas that is trapped at every collision, and then either leaves or takes this step, on 15 sites a nm².", "collisions_per_site_and_s_at_10_Pa": [9800.0, 8900.0, 8200.0], "log10_chance_per_collision": {"rev-vdW-DF2": [0.0, 0.0, 0.0], "r²SCAN+rVV10": [0.0, 0.0, 0.0], "optB88-vdW": [0.0, 0.0, 0.0], "RPBE": [-6.3, -6.1, -5.9], "range": [6.3, 6.1, 5.9], "range_without_RPBE": [0.0, 0.0, 0.0]}}}, "in_rev-vdW-DF2": {"apart": {"cyclo[CH2CH2CH2CHCH]*": "C to 3 Ti; H to 1 Ti (×2); C to 1 Ti (×2)", "cyclo[CH2CH2CHCHCH]*": "C to 1 Ti (×2); C to 3 Ti; H to 1 Ti (×2); C to 1 Si and 1 Ti", "H*": "H to 3 Ti"}, "along_the_path": {"before": {"eV_against_the_top_on_the_structures_mesh": -0.65, "parting_C11–H12_Å": 1.14, "bonded": "C to 1 Ti (×3); C to 3 Ti; H to 1 Ti (×3)"}, "top": {"eV_against_the_top_on_the_structures_mesh": 0.0, "parting_C11–H12_Å": 1.8, "bonded": "C to 1 Ti (×3); C to 3 Ti; H to 1 Ti (×2); H to 1 Si and 1 Ti"}, "after": {"eV_against_the_top_on_the_structures_mesh": -0.2, "parting_C11–H12_Å": 2.89, "bonded": "C to 1 Ti (×2); C to 3 Ti; H to 1 Ti (×2); H to 1 Si and 2 Ti"}}, "at_the_top": {"bonds_to_the_slab_Å": {"C1–Ti(s)": [2.21], "C3–Ti(s)": [2.4, 2.46, 2.47], "H4–Ti(s)": [2.1], "C5–Ti(s)": [2.53], "H6–Ti(s)": [2.02], "C11–Ti(s)": [2.48], "H12–Si(s)": [1.82], "H12–Ti(s)": [1.84]}, "own_bonds_Å": {"C1–C3": 1.49, "C3–C5": 1.55, "C5–C8": 1.55, "C1–C11": 1.41, "C8–C11": 1.52}, "bader_charge_e": -1.09, "bader_charges_e": {"C1": -0.22, "C3": -0.45, "C5": -0.02, "C8": 0.05, "C11": -0.11}, "work_function_eV": {"clean": 4.54, "with_it": 4.04}, "d_band_centre_of_the_bonded_atoms_when_clean_eV": 0.95, "moment_of_the_cell_μB": {"clean": 2.07, "with_it": 2.95}, "largest_move_of_a_slab_atom_Å": 0.23, "wavenumbers_cm-1": "738i 110 120 164 211 277 325 374 558 612 662 689 752 770 852 877 896 957 972 985 1057 1079 1112 1165 1200 1224 1259 1287 1358 1410 1434 1518 2593 2662 2916 2940 2956 3076 3116", "structure_Å": "C1 0.00 0.00 2.05; H2 0.26 1.01 2.36; C3 0.99 -1.00 1.54; H4 2.04 -0.67 1.80; C5 0.62 -2.30 2.30; H6 0.69 -3.30 1.75; H7 1.33 -2.47 3.12; C8 -0.83 -2.10 2.80; H9 -1.52 -2.88 2.44; H10 -0.86 -2.14 3.91; C11 -1.19 -0.68 2.37; H12 -2.06 -1.13 0.86; H13 -2.05 -0.18 2.81; Ti(s) -0.74 -0.19 -0.02; Ti(s) 0.86 -2.74 -0.19; Ti(s) 2.41 -0.19 -0.21; Si(s) -1.70 -2.56 -0.21"}}, "notes": ["No barrier was sought between the gas and its adsorbed state."], "doubts": ["Some of these results are doubtful; see the notes after them."], "notes_on_the_results": {"doubts": ["cyclo[CH2CH2CH2CHCH]* has no spin in r²SCAN+rVV10, which would make the slab a stronger magnet. Its energy includes rev-vdW-DF2's change with spin less the clean slab's, of -0.02 eV.", "cyclo[CH2CH2CH2CHCH]* had the program's warning on its electronic state: unconfirmed state.", "cyclo[CH2CH2CHCHCH]* has no spin in r²SCAN+rVV10, which would make the slab a stronger magnet. Its energy includes rev-vdW-DF2's change with spin less the clean slab's, of -0.02 eV.", "cyclo[CH2CH2CHCHCH]* had the program's warning on its electronic state: unconfirmed state.", "H* has no spin in r²SCAN+rVV10, which would make the slab a stronger magnet. Its energy includes rev-vdW-DF2's change with spin less the clean slab's, of -0.03 eV.", "H* had the program's warning on its electronic state: changed order, unconfirmed state.", "The top has no spin in r²SCAN+rVV10, which would make the slab a stronger magnet. Its energy includes rev-vdW-DF2's change with spin less the clean slab's, of -0.02 eV.", "The top had the program's warning on its electronic state: unconfirmed state."]}, "run_times": ["a search for a fragment's poses with the learned potential PET-MAD (103 atoms): 1,236 s on 16 vCPUs (Intel Xeon).", "a search for a step's saddles with the learned potential PET-MAD (103 atoms): 2,314 s on 16 vCPUs (Intel Xeon).", "rev-vdW-DF2 search for a saddle and its ends in our DFT code, with the learned potential PET-MAD choosing the steps (103 atoms): 2,338 s on 16 vCPUs (AMD EPYC).", "rev-vdW-DF2 relaxation of a slab in our DFT code (90 atoms): 360 s on 16 vCPUs (AMD EPYC).", "rev-vdW-DF2 single point on a slab in our DFT code, with a search for lower electronic states, 4 runs (90 to 103 atoms): 38 to 9,352 s each on 16 vCPUs (AMD EPYC, Intel Xeon).", "r²SCAN+rVV10 single point on a slab in our DFT code, with a search for lower electronic states, 2 runs (90 to 103 atoms): 334 to 978 s each on 16 vCPUs (Intel Xeon).", "optB88-vdW single point on a slab in our DFT code, with a search for lower electronic states (90 atoms): 889 s on 16 vCPUs (AMD EPYC).", "RPBE single point on a slab in our DFT code, with a search for lower electronic states (90 atoms): 1,175 s on 16 vCPUs (AMD EPYC).", "searches for saddles and their ends with a learned potential, and not DFT (103 atoms): 11 s on one shared H100.", "rev-vdW-DF2 single point on a slab in our DFT code, with a search for lower electronic states (103 atoms): 2,368 s on 32 vCPUs (AMD EPYC).", "optB88-vdW single point on a slab in our DFT code, with a search for lower electronic states (103 atoms): 638 s on 32 vCPUs (AMD EPYC).", "RPBE single point on a slab in our DFT code, with a search for lower electronic states (103 atoms): 500 s on 32 vCPUs (AMD EPYC).", "rev-vdW-DF2 force constants of an adsorbate by finite differences in our DFT code, 3 runs (103 atoms): 724 to 3,882 s each on 16 vCPUs (AMD EPYC, Intel Xeon)."]}